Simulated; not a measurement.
{"formula": "CsNaTiO3", "space_group": "Cmcm", "property": "point defect", "of": {"defect": "Ti on Na's site"}, "method": {"name": "DD-RSH-CAM supercell at one k-point, with the atoms held where r²SCAN left them after a search in PBEsol, and corrected for its size", "program": "VASP 6.6.1, with our DFT code for the band gap and the permittivities, and pydefect 0.10.1 for the correction"}, "notes": ["Charges from +3 to −1 were calculated, in a supercell of 72 atoms whose images lie 11.2 Å apart. There, at one mean-value k-point, away from Γ, VASP relaxed 22 defect structures with PBEsol, and then, with r²SCAN, the best at each charge that the defect held. A relaxation stops, often at its first step in the second functional, once it is predicted to gain under 4 meV more in the first or 8 meV in the second, and that gain is counted. One that runs out of steps may have up to 50 meV left. The size correction (after Kumagai and Oba) uses a static permittivity of 7.4 to 16.1 by axis.", "VASP then ran DD-RSH-CAM on five of the defect's structures and on the perfect cell, with the atoms held. Those are the states that were stable in r²SCAN or might become so, with any other spin that lay lowest in PBEsol but that neither of the two could hold, and the hybrid hasn't tested any other charge. The valence-band top is the perfect cell's highest level, moved by r²SCAN's step from its k-point to the true top, and the gap of 7.2 eV is DD-RSH-CAM's by our DFT code. DD-RSH-CAM's share of exact exchange falls from 100% at short range to 29% at long range, which is the inverse of the crystal's electronic permittivity, and is half way between at 0.4 Å. Where a band edge is made of d levels whose shell isn't full, DD-RSH-CAM's gap can be far too wide: by 1 to 3 eV in the monoxides from MnO to NiO (Liu et al., 2020, J. Phys.: Condens. Matter 32, 015502). In our tests it is 0.7 eV too wide in TiO₂, whose shell is empty, and in LiCoO₂, whose cobalt has no moment, it is 6.5 eV where HSE06 gives 4.2.", "The remaining notes are on the crystal's structure and ground state.", "In a wide-gap oxide of Ti, V, Nb, Ta, Mo or W, the gap in r²SCAN is typically 0 to 15% below the measured edge of absorption, by our tests."], "caution": "Some of these results are doubtful; see the notes after them.", "structure": {"cell": {"a": 6.007, "b": 11.207, "c": 5.627}, "sites": [["Cs", "4c", 0, 0.2317, 0.25], ["Na", "4c", 0, 0.9265, 0.25], ["Ti", "4c", 0, 0.5484, 0.25], ["O", "4c", 0, 0.7045, 0.25], ["O", "8e", 0.2885, 0, 0]], "relaxed_in": "r²SCAN", "starting_structure": "a calculated one from the Materials Project"}, "values": {"stable_charges": null, "transition_levels": null}, "ground_state": {"method": "r²SCAN", "program": "our DFT code", "energy_above_hull_meV_per_atom": 0, "magnetic_order": "none"}, "notes_on_the_results": {"notes": ["Its levels in DD-RSH-CAM aren't settled, since not every run finished soundly.", "Counting from the valence-band top, the study from r²SCAN's energies, in HSE06's gap of 5.2 eV, has (+3/+2) at 3.11 eV; (+2/+1) at 3.86 eV; (+1/0) at 4.34 eV; (0/−1) at 4.73 eV. That puts (+3/+2) 2.06 eV, (+2/+1) 1.30 eV, (+1/0) 0.82 eV and (0/−1) 0.43 eV below HSE06's conduction-band bottom.", "These further numbers aren't settled. By DD-RSH-CAM's own states, at +3, +2, +1 and 0, (+3/+2) lies 3.24 eV above the valence-band top, (+2/+1) lies 2.14 eV below the conduction-band bottom and (+1/0) lies 0.98 eV below the conduction-band bottom."], "on_the_method": {"known_error": "This sort of defect wasn't checked systematically, but donors' levels deeper than 0.1 eV were 0.4 eV from measured ones on average, and anion vacancies' 0.2 eV."}}, "run_times": {"this_property": ["Our DFT code, r²SCAN DFPT permittivity and Born charges with their ground state (12 atoms, 48 k-points, further k-points of its own for the field's response): 11 s on 16 vCPUs (AMD EPYC).", "Our DFT code, RPA@r²SCAN dielectric matrix at one q-point with its ground state (12 atoms, 4 k-points, 790 empty bands, 150 eV screening cutoff): 12 s on 16 vCPUs (Intel Xeon).", "Our DFT code, DD-RSH-CAM single point (12 atoms, 36 k-points): 27 s on 16 vCPUs (Intel Xeon).", "Our DFT code, DD-RSH-CAM's screened stand-in single point with band energies, 2 runs (12 atoms, 36 k-points, bands at 1 k-point): 37 to 55 s each on 16 vCPUs (Intel Xeon).", "Our DFT code, r²SCAN single point (12 atoms, 48 k-points): 11 s on 4 vCPUs (Intel Xeon).", "Our DFT code, HSE06 single point with band energies, 2 runs (12 atoms, 36 k-points, bands at 1 k-point): 20 s each on 16 vCPUs (AMD EPYC).", "Our DFT code, r²SCAN single point with band energies (12 atoms, 90 k-points, bands at 4 k-points): 15 s on 4 vCPUs (Intel Xeon).", "Our DFT code, r²SCAN DFPT Γ-point phonons, permittivity and Born charges with their ground state (12 atoms, 48 k-points, further k-points of its own for the field's response): 19 s on 16 vCPUs (AMD EPYC).", "pydefect, finite-size charge corrections, 24 runs: 2 to 3 s each on 4 vCPUs, summing to 58 s.", "Its runs, timed or not, include those on the perfect crystal, and the semilocal search for the defect's structures."]}}